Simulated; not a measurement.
{"formula": "Ba2PtBiN", "space_group": "P4/mmm", "property": "electric field gradients and quadrupole couplings", "method": {"name": "r²SCAN+rVV10", "program": "dft", "known_error": "In our tests on 74 crystals, 83 quadrupole couplings of various elements lay typically 10% from the measured ones, and within 25% four times in five, though small ones can be far off."}, "notes": ["The gradients are for atoms at rest. Vzz is the tensor's principal value of largest size. A coupling is the size of eQVzz/h, for the isotope's tabulated quadrupole moment Q (Stone, IAEA, INDC(NDS)-0833, 2021, and for Bi arXiv:2503.19488). The gradients are calculated with harder PAW data than usual, which can change the gradients at elements other than Bi by about a tenth.", "Spin–orbit coupling is left out, which can move the gradients at and beside Pt and Bi. In our tests it moved some heavy elements' by next to nothing, and Bi's in Bi₂Se₃ by over half."], "caution": "Some of these results are doubtful; see the notes after them.", "values": {"sites": {"Ba": {"Vzz_1e21_V_per_m2": 12.4, "asymmetry": 0.15, "isotope": "137Ba", "quadrupole_coupling_size_MHz": 70.5, "highest_NQR_line_MHz": 35.4}, "Pt": {"Vzz_1e21_V_per_m2": null}, "Bi": {"Vzz_1e21_V_per_m2": 79.0, "asymmetry": 0.0, "Vzz_axis": "along c (towards a neighbouring Bi)", "isotope": "209Bi", "quadrupole_coupling_size_MHz": 806, "highest_NQR_line_MHz": 134}, "N": {"Vzz_1e21_V_per_m2": -2.69, "asymmetry": 0.0, "isotope": "14N", "quadrupole_coupling_size_MHz": 1.33, "highest_NQR_line_MHz": 0.996}}}, "structure": {"cell": {"a": 6.078, "c": 3.779}, "sites": [["Ba", "2e", 0, 0.5, 0.5], ["Pt", "1a", 0, 0, 0], ["Bi", "1c", 0.5, 0.5, 0], ["N", "1b", 0, 0, 0.5]], "relaxed_in": "r²SCAN+rVV10", "starting_structure": "a calculated one from the Alexandria database"}, "ground_state": {"method": "r²SCAN+rVV10", "program": "dft", "energy_above_hull_meV_per_atom": 47, "magnetic_order": "none"}, "notes_on_the_results": {"notes": ["In 10²¹ V/m², Vzz comes out as −63.4 (asymmetry 0.00) at Pt. That isn't given as a value, since it's what is left of large parts that cancel, on which our codes have disagreed.", "By Löwdin's projections, Bi's p orbital along the axis of Vzz holds 1.02 electrons, and the two across it 1.33 each on average. These counts move charge from anions to cations, so they compare only between sites with like neighbours, and to about 0.03 electron. In our tests such counts followed large changes of a gradient, but not always those of about 10%.", "At Ba and N, a coarser mesh of k-points may change the gradient by up to a quarter, or by 0.04 × 10²¹ V/m² where it is small."]}, "run_times": {"this_property": ["r²SCAN+rVV10 single point with electric field gradients (5 atoms, 2,816 k-points, 800 eV cutoff): 34 s on 16 vCPUs (AMD EPYC).", "r²SCAN+rVV10 single point with electric field gradients (5 atoms, 1,408 k-points, 800 eV cutoff): 57 s on 4 vCPUs (AMD EPYC).", "r²SCAN+rVV10 single point (5 atoms, 576 k-points): 18 s on 4 vCPUs (AMD EPYC).", "Together these used 14 vCPU-minutes."]}}